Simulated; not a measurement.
{"formula": "CsCuSbSe3", "space_group": "P2_1/m", "property": "plasma frequency and Fermi velocity", "method": {"name": "r²SCAN+rVV10", "program": "The DFT code and BoltzTraP2 26.3.1", "known_error": "In our tests on 28 metals, its plasma frequencies missed the measured ones by 13% in the median and were mostly too high, most of all in the magnets Fe and FeSn, at 1.7 and 2.6 times the measured."}, "notes": ["BoltzTraP2 interpolated the bands from 1176 irreducible k-points. The sums over the Fermi surface are at 300 K, without spin–orbit coupling. The plasma frequency is Drude's, unscreened. All electrons are taken to have one mean free path λ, which isn't calculated. Correlations that make electrons heavier are left out."], "values": {"plasma_frequency_eV": 1.55, "rms_fermi_velocity_1e5_m_per_s": 2.18, "resistivity_times_mean_free_path_1e-16_ohm_m2": 49.5, "lowest_plasma_frequency_eV": 0.47, "highest_plasma_frequency_eV": 1.88, "resistivity_times_mean_free_path_along_best_axis_1e-16_ohm_m2": 30.3, "resistivity_times_mean_free_path_along_worst_axis_1e-16_ohm_m2": 448}, "structure": {"cell": {"a": 9.784, "b": 3.995, "c": 9.819, "beta": 113.17}, "sites": [["Cs", "2e", 0.2115, 0.25, 0.2496], ["Cu", "2e", 0.0689, 0.25, 0.5797], ["Sb", "2e", 0.6704, 0.25, 0.1418], ["Se", "2e", 0.1265, 0.25, 0.8515], ["Se", "2e", 0.5233, 0.25, 0.832], ["Se", "2e", 0.8015, 0.25, 0.4527]], "relaxed_in": "r²SCAN+rVV10", "starting_structure": "a calculated one from the Alexandria database"}, "ground_state": {"method": "r²SCAN+rVV10", "program": "dft", "energy_above_hull_meV_per_atom": 47, "magnetic_order": "none"}, "notes_on_the_results": {"notes": ["The plasma frequency is 1.88 eV along b, 1.87 along [101] and 0.47 along [10−1], with a root mean square of 1.55. On their own k-mesh, these sums have 0.57 states per eV and atom at the Fermi level.", "The resistivity times λ is 30.3 × 10⁻¹⁶ Ω m² along b, 39.5 along [101] and 448 along [10−1], with a harmonic mean of 49.5."]}, "run_times": {"this_property": ["r²SCAN+rVV10 single point with band energies, 7 runs (12 atoms, 120 k-points): from 15 s (bands at 320 k-points) to 78 s (bands at 1,176 k-points) on 16 vCPUs, summing to 4.0 min.", "BoltzTraP2, band interpolation and Boltzmann transport, 4 runs (12 atoms, 4 bands): from 2 s (59 irreducible k-points) to 5 s (1,176 irreducible k-points) on 4 vCPUs (AMD EPYC), summing to 12 s.", "Together these used 65 vCPU-minutes."]}}